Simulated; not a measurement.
{"formula": "HfNiP", "space_group": "P6_3/mmc", "property": "electric field gradients and quadrupole couplings", "method": {"name": "r²SCAN", "program": "our DFT code", "known_error": "In our tests on 74 crystals, 83 quadrupole couplings of various elements lay typically 10% from the measured ones, and within 25% four times in five, though small ones can be far off."}, "notes": ["The gradients are for atoms at rest. Vzz is the tensor's principal value of largest size. A coupling is the size of eQVzz/h, for the isotope's tabulated quadrupole moment Q (Stone, IAEA, INDC(NDS)-0833, 2021).", "Spin–orbit coupling is left out, which can move the gradients at and beside Hf. In our tests it moved some heavy elements' by next to nothing, and Bi's in Bi₂Se₃ by over half.", "The gradient at Ni is less sure than the known error says. In our repeats of gradients over 0.3 × 10²¹ V/m² that passed our other checks, our DFT code's and VASP's sizes differed by over a quarter at 17 of 48 sites of Ni and 12 of 44 of Ir, against 4% of all others."], "caution": "Some of these results are doubtful; see the notes after them.", "structure": {"cell": {"a": 3.704, "c": 7.243}, "sites": [["Hf", "2a", 0, 0, 0], ["Ni", "2c", "1/3", "2/3", 0.25], ["P", "2d", "1/3", "2/3", 0.75]], "relaxed_in": "r²SCAN", "starting_structure": "a calculated one from the Open Quantum Materials Database"}, "values": {"sites": {"Hf": {"Vzz_1e21_V_per_m2": 1.84, "asymmetry": 0.0, "Vzz_axis": "along c", "isotope": "177Hf", "quadrupole_coupling_size_MHz": 150, "highest_NQR_line_MHz": 32.0}, "Ni": {"Vzz_1e21_V_per_m2": -0.65, "asymmetry": 0.0, "isotope": "61Ni", "quadrupole_coupling_size_MHz": 2.53, "highest_NQR_line_MHz": 1.26}, "P": {"Vzz_1e21_V_per_m2": 1.68, "asymmetry": 0.0}}}, "ground_state": {"method": "r²SCAN", "program": "our DFT code", "energy_above_hull_meV_per_atom": 6, "magnetic_order": "none"}, "notes_on_the_results": {"notes": ["At Ni and P, a coarser mesh of k-points may change the gradient by up to a quarter, or by 0.04 × 10²¹ V/m² where it is small.", "The remaining notes are on the crystal's structure and ground state.", "The crystal lies 6 meV per atom above another structure of this formula, one from Alexandria in space group P-6m2."]}, "run_times": {"this_property": ["Our DFT code, r²SCAN single point with electric field gradients, 2 runs (6 atoms): 27 s (2,601 k-points) and 52 s (5,808 k-points) on 4 vCPUs (Intel Xeon)."]}}